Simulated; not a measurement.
{"formula": "Sr8PdPt2", "space_group": "C2/m", "property": "relaxed structure and formation energy", "method": {"name": "r²SCAN", "program": "our DFT code", "known_error": "On alloys and other crystals with few anions or none in our tests, it missed measured formation enthalpies by 0.05 eV per atom and volumes by 1.5% on average. Its competing phases and elements may have used any of our builds. Put on one zero, their energies agreed within 0.13 meV per atom in nine of ten, but about one magnetic run in fifty ended in another state."}, "notes": ["A learned potential took the relaxation's first steps, and DFT finished it. No distortion of lower symmetry was looked for, except any that an order of spins or orbitals brings, so the crystal may be unstable against one.", "The values with spin–orbit coupling rest on a further run, with no atom moved. All the others leave it out. In our tests on six compounds, our DFT code and VASP differed by 0.01 eV per atom on average in the coupling's effect on the formation energy.", "The hull is built from a list of measured and predicted phases of these elements, in the same method. Most of those were relaxed by a learned potential and then loosely by DFT, which in a few left the potential's cell as it was.", "In our tests the cohesive energies of 22 transition metals missed by 0.4 eV per atom on average, and a compound carries its elements' errors in proportion.", "The states at the Fermi level are averaged over about 0.1 eV.", "A label such as Sr1 counts that element's sites, in the structure's order.", "The formation energy is relative to fcc Sr (ferromagnetic in r²SCAN, unlike the real metal; the moments lower that metal by about 8 meV per Sr atom), fcc Pd (ferromagnetic in r²SCAN, unlike the real metal; the moments lower that metal by about 10 meV per Pd atom) and fcc Pt.", "Our list of phases has no other structure of this formula, so none was compared."], "values": {"formation_energy_eV_per_atom": -0.512, "energy_above_hull_meV_per_atom": 29, "cohesive_energy_eV_per_atom": 3.22, "band_gap_eV": 0.0, "states_at_fermi_level_per_eV_per_atom": 0.51, "unenhanced_sommerfeld_coefficient_mJ_per_K2_per_mol_of_atoms": 1.19, "density_g_per_cm3": 4.52, "volume_Å3_per_atom": 39.95, "magnetic_order": "none", "formation_energy_with_spin_orbit_eV_per_atom": -0.487, "band_gap_with_spin_orbit_eV": 0.0, "states_at_fermi_level_with_spin_orbit_per_eV_per_atom": 0.5, "dimensions_of_bonding": 3, "is_polar": false, "nearest_neighbours_Å": {"Sr–Pd": 2.97, "Sr–Pt": 3.05}, "neighbours": {"Sr1": "1 Pd at 2.97 Å and 1 Pt at 3.06 Å (Pd–Sr–Pt 172°)", "Sr2": "2 Pt at 3.05 and 3.31 Å (109° apart) and 1 Sr at 3.71 Å", "Sr3": "1 Pd at 3.03 Å, 2 Pt at 3.10 and 3.18 Å and 1 Sr at 3.79 Å", "Pd": "6 Sr (2 at 2.97 and 4 at 3.03 Å) [octahedron, angles 80 to 100°]", "Pt": "7 Sr at 3.05 to 3.31 Å"}, "lowest_mixture_of_other_formulas": [{"formula": "Sr3Pt", "space_group": "P6_322", "share_of_atoms": 0.727, "formation_energy_eV_per_atom": -0.571, "structure_is_from": "OQMD"}, {"formula": "Sr7Pd3", "space_group": "Pnma", "share_of_atoms": 0.182, "formation_energy_eV_per_atom": -0.425, "structure_is_by_analogy": true}, {"formula": "Sr3Pd2", "space_group": "R-3", "share_of_atoms": 0.091, "formation_energy_eV_per_atom": -0.538, "structure_is_by_analogy": true}], "energy_above_that_mixture_meV_per_atom": 29}, "structure": {"cell": {"a": 13.132, "b": 9.501, "c": 7.382, "beta": 107.39}, "sites": [["Sr", "4i", 0.1406, 0, 0.7511], ["Sr", "4i", 0.4265, 0, 0.2429], ["Sr", "8j", 0.1488, 0.2058, 0.2643], ["Pd", "2a", 0, 0, 0], ["Pt", "4i", 0.3126, 0, 0.5475]], "relaxed_in": "r²SCAN", "before_relaxation": {"source": "a calculated one from the Alexandria database", "space_group": "C2/m", "cell": {"a": 13.177, "b": 9.532, "c": 7.37, "beta": 107.4}, "sites": [["Sr", "4i", 0.1387, 0, 0.7456], ["Sr", "4i", 0.4265, 0, 0.2389], ["Sr", "8j", 0.1502, 0.2059, 0.2617], ["Pd", "2a", 0, 0, 0], ["Pt", "4i", 0.3145, 0, 0.5477]]}}, "notes_on_the_results": {"notes": ["No moments survive from a start with parallel spins."]}, "run_times": {"relaxation_and_ground_state": ["The learned potential PET-MAD, first guess at the structure, which DFT may not use (11 atoms): 13 s on 4 vCPUs (AMD EPYC).", "Our DFT code, r²SCAN single point, 2 runs (11 atoms): 13 s (75 k-points, light settings) and 43 s (24 k-points, spin-polarised) on 4 vCPUs (AMD EPYC).", "Our DFT code, r²SCAN single point (11 atoms, 75 k-points, spin-polarised, light settings): 10 s on 16 vCPUs (AMD EPYC).", "Our DFT code, r²SCAN relaxation, 2 runs (11 atoms): 17 s (196 k-points, 2 steps) and 18 s (105 k-points, 5 steps) on 16 vCPUs (AMD EPYC).", "Our DFT code, r²SCAN single point with band energies (11 atoms, 105 k-points, bands at 172 k-points): 23 s on 16 vCPUs (AMD EPYC).", "Our DFT code, r²SCAN single point with density of states (11 atoms, 45 k-points, 360-point k-mesh for the density of states): 14 s on 16 vCPUs (AMD EPYC).", "Our DFT code, r²SCAN+SOC single point with density of states (11 atoms, 45 k-points, 360-point k-mesh for the density of states): 55 s on 16 vCPUs (AMD EPYC).", "Together these used 41 vCPU-minutes."]}}